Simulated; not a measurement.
{"formula": "ZnPtTeO6", "space_group": "P4_2nm", "property": "electric field gradients and quadrupole couplings", "method": {"name": "r²SCAN", "program": "dft", "known_error": "In our tests on 74 crystals, 83 quadrupole couplings of various elements lay typically 10% from the measured ones, and within 25% four times in five, though small ones can be far off."}, "notes": ["The gradients are for atoms at rest. Vzz is the tensor's principal value of largest size. A coupling is the size of eQVzz/h, for the isotope's tabulated quadrupole moment Q (Stone, IAEA, INDC(NDS)-0833, 2021). A site's number counts its element's sites in the structure's order.", "Spin–orbit coupling is left out, which can move the gradients at and beside Pt and Te. In our tests it moved some heavy elements' by next to nothing, and Bi's in Bi₂Se₃ by over half.", "The remaining notes are on the crystal's structure and ground state.", "The gap of an oxide of Zn, Cd, In or tetravalent Sn in r²SCAN is often half the real one."], "caution": "Some of these results are doubtful; see the notes after them.", "structure": {"cell": {"a": 4.613, "c": 9.292}, "sites": [["Zn", "2a", 0, 0, 0], ["Pt", "2a", 0, 0, 0.3327], ["Te", "2a", 0, 0, 0.6683], ["O", "4c", 0.1882, 0.1882, 0.5041], ["O", "4c", 0.1928, 0.1928, 0.8275], ["O", "4c", 0.2003, 0.2003, 0.1671]], "relaxed_in": "r²SCAN", "starting_structure": "a guess, made by putting other elements into another crystal's structure, and relaxing or resizing it with learned potentials"}, "values": {"sites": {"Zn": {"Vzz_1e21_V_per_m2": 1.46, "asymmetry": 0.44, "Vzz_axis": "at right angles to c", "isotope": "67Zn", "quadrupole_coupling_size_MHz": 4.3, "highest_NQR_line_MHz": 1.25}, "Pt": {"Vzz_1e21_V_per_m2": null}, "Te": {"Vzz_1e21_V_per_m2": -2.21, "asymmetry": 0.29}, "O1": {"Vzz_1e21_V_per_m2": -15.8, "asymmetry": 0.58, "isotope": "17O", "quadrupole_coupling_size_MHz": 9.8, "highest_NQR_line_MHz": 2.78}, "O2": {"Vzz_1e21_V_per_m2": -15.4, "asymmetry": 0.88, "isotope": "17O", "quadrupole_coupling_size_MHz": 9.54, "highest_NQR_line_MHz": 2.57}, "O3": {"Vzz_1e21_V_per_m2": -14.6, "asymmetry": 0.93, "isotope": "17O", "quadrupole_coupling_size_MHz": 9.02, "highest_NQR_line_MHz": 2.41}}}, "ground_state": {"method": "r²SCAN", "program": "dft", "energy_above_hull_meV_per_atom": 0, "magnetic_order": "none"}, "notes_on_the_results": {"notes": ["In 10²¹ V/m², Vzz comes out as −4.57 (asymmetry 0.68) at Pt. That isn't given as a value, since it's what is left of large parts that cancel, on which our codes have disagreed.", "Where the asymmetry is near 1, Vzz's sign and axis say little.", "The remaining notes are on the crystal's structure and ground state.", "Learned potentials relaxed some other structures of this formula and put them higher, and DFT didn't calculate them, so one may still be lower."]}, "run_times": {"this_property": ["r²SCAN single point with electric field gradients (18 atoms, 192 k-points): 20 s on 4 vCPUs (AMD EPYC)."]}}